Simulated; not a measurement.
{"formula": "SrSnO3", "space_group": "I4/mcm", "property": "core-level shift in X-ray photoemission", "of": {"line": "Sr 3d", "reference": "strontium, in space group 225"}, "method": {"name": "r²SCAN without spin–orbit coupling, with a core electron taken out of one atom in a supercell of 80 atoms, and the valence electrons relaxed (ΔSCF). Our own script subtracts the reference crystal's result", "program": "VASP 6.6.1, with our DFT code and pydefect 0.10.1 for a charged supercell's images", "known_error": "In our tests on 16 lines of oxides with a gap, 11 shifts were 0.4 to 1.5 eV above the measured ones, by 1.1 on average, and the others, which were Ti's and those of the narrow-gap Bi₂O₂Se, were up to 0.8 below them."}, "notes": ["The hole leaves the supercell charged. The screening part includes a correction of +0.52 eV for its periodic images, with the electrons' permittivity of 3.9 to 4.0 that our DFT code gives in r²SCAN.", "Counted from the valence band's top, as the known error's measurements of such crystals are too, a shift tells as much of that top as of the atom's charge. Counted from the Fermi level, as most spectra are, the line would lie higher by up to that top's real distance from the conduction band. The top is r²SCAN's, whose error differs between kinds of state, so a small shift between two crystals with unlike tops may be the functional's.", "A positive shift is a higher binding energy than the reference's. The initial-state part is from the level's depth in the ground state, and the screening part is positive where the hole is screened less well than in the reference. Satellites, vibrations and surfaces are left out.", "The level's depth is from the crystal's own cell, and the screening part from two runs of the supercell with the same settings, with the hole and without. There the hole's atom is a species of its own, and the others may have softer PAW files.", "The reference was calculated at its measured structure.", "The remaining notes are on the crystal's structure and ground state.", "A real form can lie above another if it is made at high pressure or temperature. DFT can also misrank two forms, as r²SCAN puts rutile above anatase, and hcp Co above bcc.", "The gap in r²SCAN is typically 20 to 30% too narrow, by our tests."], "values": {"binding_energy_from_the_valence_band_top_eV": 131.3, "binding_energy_shift_eV": -2.9, "initial_state_part_eV": -4.66, "screening_part_eV": 1.75, "counted_from": "the valence band's top", "reference_counted_from": "the Fermi level"}, "structure": {"cell": {"a": 5.675, "c": 8.225}, "sites": [["Sr", "4b", 0, 0.5, 0.25], ["Sn", "4c", 0, 0, 0], ["O", "4a", 0, 0, 0.25], ["O", "8h", 0.1979, 0.6979, 0]], "relaxed_in": "r²SCAN", "starting_structure": "a calculated one from the Materials Project"}, "ground_state": {"method": "r²SCAN", "program": "our DFT code", "energy_above_hull_meV_per_atom": 7, "magnetic_order": "none"}, "notes_on_the_results": {"notes": ["The remaining notes are on the crystal's structure and ground state.", "The crystal lies 7 meV per atom above another structure of this formula, a measured one (COD 9014162) in space group Pnma."]}, "run_times": {"this_property": ["Our DFT code, r²SCAN DFPT permittivity and Born charges with their ground state (10 atoms, 5×5×5 k-mesh, 5×5×5 k-mesh for the density and further k-points of its own for the field's response): 6 s on 16 vCPUs (AMD EPYC).", "pydefect, image-charge correction: 1 s on 4 vCPUs (AMD EPYC).", "Its runs, timed or not, include those on its reference."]}}